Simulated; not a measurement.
{"formula": "MgSnVCl6", "space_group": "P-31c", "property": "refractive index and optical absorption", "method": {"name": "r²SCAN+U by independent particles, moved to HSE06's gap, without excitons, local fields, phonons or spin–orbit coupling", "program": "dft", "known_error": "We have no test on magnets, and in our tests on 54 other crystals with direct gaps over 1.2 eV, it missed the refractive index measured below the gap by 3% on average."}, "notes": ["In a magnet one shift for all transitions is crude, and those within an ion's own shell, which colour many such crystals, are missing.", "Spin–orbit coupling, which is left out, narrows the band gap by an estimated 0.17 eV, and may move the onsets by as much.", "The onsets share the error of HSE06's gap. In our tests on 44 magnetic insulators of 3d metals, HSE06 missed the measured gap, mostly an edge of absorption, by 0.7 eV on average, and was usually too wide.", "Coordinates of k are in the reciprocal axes of the conventional cell.", "The remaining notes are on the crystal's structure and ground state.", "In our tests on five chlorides and bromides, the gap in r²SCAN with a U was up to 1.5 eV too narrow.", "With spin–orbit coupling a gap in r²SCAN+U is usually too narrow, so it needn't be nearer the real one than the gap without.", "r²SCAN+U can choose the wrong magnetic order, or give one to a crystal that really has none."], "structure": {"cell": {"a": 6.456, "c": 12.286}, "sites": [["Mg", "2c", "1/3", "2/3", 0.25], ["Sn", "2b", 0, 0, 0], ["V", "2d", "2/3", "1/3", 0.25], ["Cl", "12i", 0.0007, 0.3616, 0.6353]], "relaxed_in": "r²SCAN+U (U = 1 eV on V)", "starting_structure": "a calculated one from the Alexandria database"}, "values": {"refractive_index_at_long_wavelengths": 1.94, "electronic_permittivity": 3.76, "refractive_index_at_589_nm": 2.0, "refractive_index_at_589_nm_by_polarisation": {"across c": 2.0, "along c": 2.01}, "birefringence_at_long_wavelengths": 0.008, "birefringence_at_589_nm": 0.011, "abbe_number": 19, "onset_of_direct_absorption_at_1_per_μm_eV": 3.46, "onset_above_band_gap_eV": 0.11, "onset_of_direct_absorption_at_10_per_μm_eV": 3.79, "direct_absorption_at_589_nm_per_μm": 0, "efficiency_of_an_ideal_solar_cell_0.5_μm_thick_by_direct_absorption_percent": 1.4}, "ground_state": {"method": "r²SCAN+U", "program": "dft", "energy_above_hull_meV_per_atom": 32, "magnetic_order": "antiferromagnetic"}, "notes_on_the_results": {"notes": ["Every transition is moved up by 0.72 eV, which makes the least direct gap 3.42 eV, as in HSE06. The band gap in HSE06 is 3.36 eV, and without phonons nothing is absorbed between the two.", "The transition across r²SCAN+U's least direct gap, at a point near k = (0.47, 0.06, 0.06), is weak: its Kane energy 2|p|²/m is 0.06 eV, as a mean over polarisations (0.07 across c and 0.04 along c). That is summed over the 2 transitions within about 0.03 eV of the lowest. The first transition at that point whose mean Kane energy is 1 eV or more lies 1.39 eV higher.", "The polarisations' onsets lie close together: their spread, from where one reaches 1 per μm to where all do, is 0.04 eV.", "Up to 10 eV, the mean ε₂, smoothed by 0.1 eV, has peaks of 1.3 at 4.0 eV, 4.0 at 5.3 eV and 5.8 at 7.0 eV."]}, "run_times": {"this_property": ["HSE06 single point with band energies (18 atoms, 32 k-points, bands at 3 k-points, spin-polarised): 4.6 min on 16 vCPUs (Intel Xeon).", "r²SCAN+U single point with independent-particle optics (18 atoms, 108 k-points, 170 bands, k·p interpolation between the k-points, spin-polarised): 32 s on 16 vCPUs (AMD EPYC).", "r²SCAN+U single point with independent-particle optics (18 atoms, 108 k-points, 1 k-point for the optics, 46 empty bands, spin-polarised): 71 s on 16 vCPUs (Intel Xeon).", "Together these used 1.7 vCPU-hours."]}}